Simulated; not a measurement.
{"material": "amorphous Ge₄₀Sb₈Te₅₂", "family": "selector and phase-change alloys", "design": {"base": "Te", "second": "Ge", "second_percent": 40, "third": "Sb", "third_percent": 8, "fourth": null, "fourth_percent": 0}, "nominal_atomic_percent": {"Ge": 40.0, "Sb": 8.0, "Te": 52.0}, "method": "One cell of this glass, which learned potentials quenched from the melt and DFT then relaxed. One cell's values scatter about the glass's. The melts were cooled under a load, which was chosen to bring six trial glasses near their measured densities. So fast a quench leaves more disorder than a real glass has, and the composition may really crystallise or unmix. VASP then calculated the cells in r²SCAN+rVV10 at one k-point, without spin. A cell counts as relaxed if no force is over 0.15 eV/Å. A learned potential proposes how the ions follow a strain or a field, and directions in which it slides are pinned. That can leave one cell's modulus a fifth too high. The moduli are Voigt's averages, an upper bound. Neighbours are counted within 0.4 Å of the sum of their covalent radii but not across four-membered rings, and their means are over the atoms. The mean bond length averages each kind of bond's median. The formation energy is from the elements' crystals and molecules, whose runs had their own cutoff and k-meshes, with no correction. The electrons' responses are plain r²SCAN's. The spectrum is of independent electrons on a finer mesh, with the empty bands raised by HSE06's shift. Tauc's line is fitted where α is 100,000 to 400,000 per cm. The index is at 1550 nm, from that spectrum alone. The index leaves out the defects' absorption, below the Tauc gap or under 0.25 eV in r²SCAN. A nearly gapless cell's index can be a fifth from the others'.", "check_against_measurements": {"summary": "Against measurements on chalcogenide films and glasses, this method's mean error, and its root-mean-square error in a change, were: density 3% low and 4% (32 cases, and 1 with no value); Young's modulus 14% low and 20% (32 cases); index 7% high and 11% (18 cases); dielectric constant κ 4% high and 24% (8 cases, and 2 with no value); Tauc gap 22% low and 29% (27 cases). Over amorphous materials of all sorts, they were 1% high and 2% for 50 bond lengths, and 1% high and 13% for 53 coordination numbers. Between like materials the Tauc gap did no better than predicting no change. There were too few cases to judge dielectric constant κ. No formation energy or thermal conductivity was compared.", "properties": {"density": {"bar": "met", "least_change_taken_as_resolved": "10%"}, "Young's modulus": {"bar": "missed, with an error in a change of 20%, against a bar of 13% and 44% for predicting no change", "least_change_taken_as_resolved": "22%"}, "refractive index": {"bar": "missed, with an error in a change of 11%, against a bar of 3.5% and 22% for predicting no change", "least_change_taken_as_resolved": "13%"}, "mean bond length": {"bar": "missed, with an error in a change of 2.7% among films, against a bar of 2% and 22% for predicting no change", "least_change_taken_as_resolved": "4%"}, "mean coordination number": {"bar": "missed, with an error in a change of 13% (15% among films), against a bar of 10% and 69% for predicting no change", "least_change_taken_as_resolved": "17%"}}, "failed": {"Tauc gap, between like materials": "an error in a change of 29%, against a bar of 9% and 24% for predicting no change"}}, "atoms_in_the_cell": {"Ge": 40, "Sb": 8, "Te": 52}, "density_g_per_cm3": 5.46, "youngs_modulus_gpa": 25.249, "mean_coordination": 2.92, "mean_bond_length_angstrom": 2.733, "formation_energy_ev_per_atom": 0.047, "bulk_modulus_gpa": 18.833, "shear_modulus_gpa": 9.889, "failures": [], "structure_from_the_learned_potential": {"cubic_cell_side_angstrom": 14.571, "positions_angstrom": {"Ge": [[8.403, 2.477, 14.027], [6.247, 5.316, 9.196], [0.118, 11.052, 2.335], [11.273, 13.206, 9.849], [11.639, 12.941, 0.288], [2.759, 10.408, 10.909], [7.164, 1.89, 7.529], [0.049, 5.331, 9.564], [9.766, 3.891, 9.308], [5.181, 8.08, 6.103], [11.191, 4.445, 2.191], [1.506, 14.084, 4.952], [9.009, 7.65, 10.647], [0.326, 10.733, 10.832], [14.055, 8.738, 7.796], [0.241, 3.521, 2.563], [4.108, 10.993, 3.685], [2.356, 6.244, 9.122], [11.458, 10.012, 12.282], [2.263, 13.433, 1.223], [9.081, 13.379, 4.367], [8.915, 3.056, 11.575], [6.562, 13.367, 3.526], [1.693, 5.692, 5.317], [0.227, 14.339, 8.955], [7.726, 11.541, 11.086], [3.913, 6.796, 10.926], [5.347, 6.935, 2.714], [14.438, 2.338, 13.435], [2.285, 5.33, 14.439], [4.387, 14.164, 10.596], [5.408, 8.629, 9.983], [13.765, 2.772, 6.524], [1.825, 13.577, 13.359], [9.392, 0.836, 7.108], [7.126, 0.785, 2.022], [12.112, 5.988, 11.606], [14.41, 12.177, 12.779], [6.12, 5.198, 14.358], [4.173, 10.511, 8.829]], "Sb": [[8.019, 9.977, 3.997], [7.246, 3.111, 3.492], [3.419, 2.193, 7.659], [12.46, 6.34, 0.768], [14.443, 9.704, 4.67], [12.188, 11.261, 5.711], [12.131, 7.389, 4.549], [7.942, 13.244, 13.095]], "Te": [[10.932, 6.226, 9.064], [6.532, 11.225, 1.864], [5.608, 2.163, 9.646], [5.595, 1.436, 5.522], [14.041, 6.032, 6.908], [6.202, 12.561, 9.248], [5.909, 1.542, 14.392], [10.032, 10.713, 10.013], [10.834, 4.9, 4.729], [1.88, 11.451, 5.608], [2.221, 8.571, 7.917], [6.771, 9.329, 12.091], [3.875, 12.159, 12.599], [0.687, 2.801, 8.852], [11.327, 1.881, 8.529], [0.13, 6.148, 2.581], [9.142, 0.16, 11.046], [9.704, 11.248, 14.119], [12.591, 2.255, 2.003], [9.848, 1.403, 4.599], [12.473, 13.846, 12.283], [1.484, 2.957, 4.838], [8.023, 4.352, 7.282], [10.394, 7.661, 13.064], [2.656, 8.348, 12.556], [1.925, 2.69, 0.733], [6.082, 10.711, 5.947], [13.707, 8.404, 10.565], [4.135, 4.624, 12.483], [11.039, 8.369, 2.126], [7.631, 5.523, 11.642], [13.358, 10.562, 0.054], [3.954, 14.405, 2.924], [0.285, 4.929, 12.648], [14.558, 13.729, 2.599], [2.522, 10.798, 1.262], [2.849, 13.752, 8.313], [13.716, 14.555, 6.412], [10.592, 8.972, 6.341], [4.786, 4.411, 2.352], [5.915, 7.816, 0.399], [9.355, 12.824, 6.978], [1.892, 1.137, 11.938], [11.349, 3.529, 12.477], [3.38, 8.25, 3.818], [9.647, 0.653, 0.97], [7.193, 7.776, 8.301], [8.723, 4.539, 1.191], [3.784, 5.181, 7.159], [13.814, 11.77, 8.754], [7.301, 7.131, 4.454], [11.056, 12.004, 3.233]]}}, "structure_relaxed_by_dft": {"cubic_cell_side_angstrom": 14.732, "positions_angstrom": {"Ge": [[8.819, 2.19, 14.024], [6.261, 5.448, 9.225], [0.178, 11.171, 2.363], [11.353, 13.463, 10.116], [11.762, 12.947, 0.432], [2.816, 10.547, 11.132], [7.212, 1.962, 7.564], [0.062, 5.425, 9.693], [9.808, 4.064, 9.308], [5.294, 8.206, 6.151], [11.272, 4.481, 2.315], [1.524, 14.269, 4.96], [9.071, 7.835, 10.748], [0.376, 10.904, 10.974], [14.344, 8.82, 7.853], [0.233, 3.664, 2.583], [4.17, 11.014, 3.656], [2.402, 6.334, 9.23], [11.629, 10.18, 12.389], [2.256, 13.591, 1.21], [9.015, 13.468, 4.517], [8.888, 3.35, 11.539], [6.415, 13.404, 3.455], [1.683, 5.849, 5.393], [0.244, 14.5, 9.183], [7.807, 11.675, 11.224], [3.954, 6.874, 11.099], [5.392, 6.958, 2.647], [14.51, 2.458, 13.602], [2.334, 5.383, 14.531], [4.424, 14.374, 10.752], [5.442, 8.728, 10.125], [14.041, 2.818, 6.605], [1.79, 13.71, 13.507], [9.462, 0.929, 7.211], [7.243, 0.612, 1.949], [12.304, 6.1, 11.464], [14.546, 12.233, 13.007], [6.194, 4.963, 14.541], [4.199, 10.624, 9.013]], "Sb": [[8.019, 10.097, 4.076], [7.352, 2.898, 3.542], [3.491, 2.224, 7.748], [12.489, 6.364, 0.812], [14.603, 9.894, 4.735], [12.309, 11.429, 5.785], [12.286, 7.487, 4.634], [8.071, 13.246, 13.369]], "Te": [[10.893, 6.421, 9.035], [6.556, 11.134, 1.831], [5.69, 2.219, 9.706], [5.713, 1.159, 5.622], [14.164, 6.147, 7.03], [6.248, 12.742, 9.424], [6.19, 1.457, 14.423], [10.171, 10.952, 10.158], [11.035, 4.962, 4.873], [1.9, 11.622, 5.648], [2.346, 8.63, 7.941], [6.824, 9.488, 12.216], [3.925, 12.346, 12.776], [0.848, 2.938, 8.965], [11.393, 2.07, 8.547], [0.117, 6.3, 2.531], [9.334, 0.153, 11.502], [9.846, 11.237, 14.324], [12.762, 2.316, 2.146], [9.828, 1.365, 4.631], [12.603, 13.925, 12.574], [1.535, 3.095, 4.822], [8.011, 4.457, 7.287], [10.631, 7.727, 13.037], [2.687, 8.453, 12.751], [1.865, 2.771, 0.719], [6.105, 10.865, 6.031], [13.991, 8.545, 10.618], [4.157, 4.615, 12.593], [11.133, 8.411, 2.179], [7.655, 5.72, 11.684], [13.537, 10.567, 0.138], [3.963, 0.003, 2.715], [0.239, 5.037, 12.815], [14.722, 13.855, 2.646], [2.58, 10.946, 1.225], [2.862, 13.965, 8.486], [13.99, 0.054, 6.558], [10.788, 9.128, 6.468], [4.818, 4.421, 2.323], [6.098, 7.662, 0.32], [9.426, 13.078, 7.163], [1.765, 1.13, 12.102], [11.408, 3.719, 12.385], [3.423, 8.302, 3.749], [9.854, 0.444, 1.17], [7.2, 7.89, 8.369], [8.87, 4.28, 1.26], [3.786, 5.231, 7.204], [13.946, 12.0, 8.95], [7.363, 7.24, 4.403], [11.096, 12.121, 3.348]]}}, "run_times": ["melt and quench on a learned NEP in LAMMPS, and an anneal on PET-MAD-S 1.6, 6 runs (100 atoms): 736 to 927 s each on 4 vCPUs (AMD EPYC, Intel Xeon).", "r²SCAN+rVV10 relaxation in VASP, 6 runs (100 atoms): 537 to 1,765 s each on 16 vCPUs (AMD EPYC, Intel Xeon).", "r²SCAN response to a field in VASP, with no result, 3 runs: 67 to 182 s each on 16 vCPUs (AMD EPYC, Intel Xeon).", "r²SCAN+rVV10 elastic constants in VASP, 6 runs (100 atoms): 1,002 to 1,700 s each on 16 vCPUs (AMD EPYC, Intel Xeon).", "HSE06 levels in VASP, 4 runs (100 atoms): 176 to 259 s each on 16 vCPUs (AMD EPYC, Intel Xeon).", "r²SCAN optical spectrum in VASP, 4 runs (100 atoms): 388 to 1,005 s each on 16 vCPUs (AMD EPYC, Intel Xeon).", "r²SCAN response to a field in VASP (100 atoms): 4,008 s on 16 vCPUs (AMD EPYC).", "r²SCAN+rVV10 force constants in VASP (100 atoms): 1,047 s on 16 vCPUs (AMD EPYC)."]}